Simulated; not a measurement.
{"formula": "ZnHf4N3", "space_group": "P6_3/mmc", "property": "relaxed structure and formation energy", "method": {"name": "r²SCAN", "program": "dft", "known_error": "On compounds other than oxides and halides in our tests, it missed measured formation enthalpies by 0.06 eV per atom and volumes by 1.6% on average. Its competing phases and elements may have used any of our builds. Put on one zero, their energies agreed within 0.13 meV per atom in nine of ten, but about one magnetic run in fifty ended in another state."}, "notes": ["A learned potential took the relaxation's first steps, and DFT finished it. No distortion of lower symmetry was looked for, except any that an order of spins or orbitals brings, so the crystal may be unstable against one.", "The values with spin–orbit coupling rest on a further run, with no atom moved. All the others leave it out.", "The hull is built from a list of measured and predicted phases of these elements, in the same method. Most of those were relaxed by a learned potential and then loosely by DFT, which in a few left the potential's cell as it was.", "In our tests the cohesive energies of 22 transition metals missed by 0.4 eV per atom on average, and a compound carries its elements' errors in proportion.", "The states at the Fermi level are averaged over about 0.1 eV.", "A label such as Hf1 counts that element's sites, in the structure's order.", "The formation energy is relative to hcp Zn, hcp Hf and N₂ molecules.", "Our list of phases has no other structure of this formula, so none was compared."], "values": {"formation_energy_eV_per_atom": -1.465, "energy_above_hull_meV_per_atom": 62, "cohesive_energy_eV_per_atom": 6.63, "band_gap_eV": 0.0, "states_at_fermi_level_per_eV_per_atom": 0.32, "unenhanced_sommerfeld_coefficient_mJ_per_K2_per_mol_of_atoms": 0.76, "density_g_per_cm3": 12.61, "volume_Å3_per_atom": 13.52, "magnetic_order": "none", "formation_energy_with_spin_orbit_eV_per_atom": -1.462, "band_gap_with_spin_orbit_eV": 0.0, "states_at_fermi_level_with_spin_orbit_per_eV_per_atom": 0.32, "dimensions_of_bonding": 3, "is_polar": false, "nearest_neighbours_Å": {"Hf–N": 2.23, "Zn–Hf": 2.88}, "neighbours": {"Zn": "6 Hf at 2.88 Å and 6 Zn at 3.21 Å [anticuboctahedron]", "Hf1": "3 N at 2.24 Å, 3 Zn at 2.88 Å and 9 Hf (3 at 3.12 and 6 at 3.21 Å)", "Hf2": "6 N (3 at 2.23 and 3 at 2.29 Å) and 12 Hf (3 at 3.12, 6 at 3.21 and 3 at 3.27 Å) [HfN₆ octahedron]", "N1": "6 Hf at 2.29 Å", "N2": "6 Hf (3 at 2.23 and 3 at 2.24 Å)"}, "lowest_mixture_of_other_formulas": [{"formula": "HfN", "space_group": "P6_3/mmc", "share_of_atoms": 0.5, "formation_energy_eV_per_atom": -1.918, "structure_is_from": "OQMD"}, {"formula": "Hf3Zn3N", "space_group": "Fd-3m", "share_of_atoms": 0.292, "formation_energy_eV_per_atom": -0.796, "structure_is_from": "the Materials Project"}, {"formula": "Hf3N2", "space_group": "R-3m", "share_of_atoms": 0.208, "formation_energy_eV_per_atom": -1.608, "structure_is_from": "the Materials Project"}], "energy_above_that_mixture_meV_per_atom": 62}, "structure": {"cell": {"a": 3.207, "c": 24.288}, "sites": [["Zn", "2c", "1/3", "2/3", 0.25], ["Hf", "4e", 0, 0, 0.1591], ["Hf", "4f", "1/3", "2/3", 0.0555], ["N", "2a", 0, 0, 0], ["N", "4f", "1/3", "2/3", 0.6069]], "relaxed_in": "r²SCAN", "before_relaxation": {"source": "a calculated one from the Open Quantum Materials Database", "space_group": "P6_3/mmc", "cell": {"a": 3.208, "c": 24.298}, "sites": [["Zn", "2c", "1/3", "2/3", 0.25], ["Hf", "4e", 0, 0, 0.1589], ["Hf", "4f", "1/3", "2/3", 0.0554], ["N", "2a", 0, 0, 0], ["N", "4f", "1/3", "2/3", 0.6073]]}}, "notes_on_the_results": {"notes": ["Through its 3 N, Hf1 shares edges with 3 Hf, and corners with 9 Hf (Hf–N–Hf 91 to 180°). Through its 6 N, Hf2 shares edges with 12 Hf, and corners with 6 Hf (Hf–N–Hf 180°). That count leaves out Zn.", "The HfN in the mixture lies 39 meV per atom below a measured form, which is in space group Fm-3m (COD 1539063).", "No lower state came from starting with parallel or opposed spins."]}, "run_times": {"relaxation_and_ground_state": ["The learned potential PET-MAD, first guess at the structure, which DFT may not use (16 atoms): 17 s on 4 vCPUs (AMD EPYC).", "r²SCAN single point, 9 runs (16 atoms): from 19 s (288 k-points, light settings) to 59 s (242 k-points, spin-polarised, light settings) on 4 vCPUs, summing to 6.1 min.", "r²SCAN single point, 3 runs (spin-polarised, light settings): from 16 s (16 atoms, 242 k-points) to 65 s (32 atoms, 144 k-points) on 16 vCPUs (AMD EPYC), summing to 2.1 min.", "r²SCAN relaxation (16 atoms, 288 k-points, 5 steps): 14 s on 16 vCPUs (AMD EPYC).", "r²SCAN single point with band energies (16 atoms, 288 k-points, bands at 106 k-points): 18 s on 16 vCPUs (AMD EPYC).", "r²SCAN single point with density of states (16 atoms, 162 k-points, 1,296-point k-mesh for the density of states): 9 s on 16 vCPUs (Intel Xeon).", "r²SCAN+SOC single point with density of states (16 atoms, 162 k-points, 1,296-point k-mesh for the density of states): 74 s on 16 vCPUs (AMD EPYC).", "Together these used 89 vCPU-minutes."]}}